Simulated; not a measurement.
{"formula": "Rb2MoOCl5", "space_group": "I4mm", "property": "magnetic ground state among collinear orders", "method": {"name": "r²SCAN+U+rVV10 (U = 2.7 eV on Mo)", "program": "dft", "known_error": "On oxides and halides with a U in our tests, it told rightly whether a magnet has a net moment or is an antiferromagnet in 158 of 184, missed measured ordered moments by 0.3 μB on average, and gave an order to 10 of 11 that really have none. Its competing phases and elements may have used any of our builds. Put on one zero, their energies agreed within 0.13 meV per atom in nine of ten, but about one magnetic run in fifty ended in another state."}, "notes": ["The moments are spins alone, and a site's is that within a sphere whose radius is about 0.4 of its atom's shortest bond. That holds only a third to three quarters of a 4d or 5d ion's spin.", "A U can give moments to a compound with one d electron that really has none, as it does the metal SrVO₃, and VO₂, whose ions really pair."], "caution": "Some of these results are doubtful; see the notes after them.", "values": {"magnetic_order": "antiferromagnetic", "kind_of_order_is_decided_in_this_method": true, "net_moment_μB_per_formula_unit": 0.0, "site_moments_μB": {"Mo": [0.42, -0.42], "O": [0.1, -0.1]}, "list_of_orders": [{"order": "the ground state's order (spins opposed in half of the Mo–Mo pairs at 6.90 Å and all at 7.01 Å)", "energy_meV_per_magnetic_atom": -3.0}, {"order": "spins opposed in half of the Mo–Mo pairs at 6.90 Å and half at 7.01 Å", "energy_meV_per_magnetic_atom": -1.5}, {"order": "parallel spins", "energy_meV_per_magnetic_atom": 0}, {"order": "spins opposed in all of the Mo–Mo pairs at 6.90 Å and none at 7.01 Å", "energy_meV_per_magnetic_atom": 0.0}]}, "structure": {"cell": {"a": 7.006, "c": 9.593}, "sites": [["Rb", "4b", 0, 0.5, 0], ["Mo", "2a", 0, 0, 0.2285], ["O", "2a", 0, 0, 0.0531], ["Cl", "2a", 0, 0, 0.4925], ["Cl", "8c", 0.2422, 0.2422, 0.2515]], "relaxed_in": "r²SCAN+U+rVV10 (U = 2.7 eV on Mo)", "starting_structure": "a calculated one from the Alexandria database"}, "ground_state": {"method": "r²SCAN+U+rVV10", "program": "dft", "energy_above_hull_meV_per_atom": 0}, "notes_on_the_results": {"notes": ["By their coarse meshes of k-points, the list's energies can be several meV off.", "Spins are opposed in half of the Mo–Mo pairs at 6.90 Å and in all at 7.01 Å. The spins form alternating (110) layers, 5.0 Å apart. With its spins parallel, the net moment is 1.00 μB per formula unit, which counts the spin outside the spheres too.", "This is the lowest state found from five collinear starts. The list's distances and energies, per Mo, are from rougher runs with fewer k-points, on the structure relaxed from parallel spins. With the full k-points, and relaxed only where that promised a gain, this state lies 3.0 meV per Mo below parallel spins. Relaxing this order promised next to no gain, so its structure is the one to which the parallel start relaxed. The list leaves out the state without moments, which lies at +740.", "The electrons with a U may settle in several states, and this is the lowest that a search found in this cell.", "The gap in r²SCAN+U+rVV10 may be too narrow, but a U on Mo or W can also open a gap in a crystal that is really a metal."]}}